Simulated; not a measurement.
{"formula": "Pd9PtZn2", "space_group": "P4/mmm", "property": "plasma frequency and Fermi velocity", "method": {"name": "r²SCAN", "program": "The DFT code and BoltzTraP2 26.3.1", "known_error": "In our tests on 28 metals, its plasma frequencies missed the measured ones by 13% in the median and were mostly too high, most of all in the magnets Fe and FeSn, at 1.7 and 2.6 times the measured."}, "notes": ["BoltzTraP2 interpolated the bands from 13536 irreducible k-points. The sums over the Fermi surface are at 300 K, without spin–orbit coupling. The plasma frequency is Drude's, unscreened. All electrons are taken to have one mean free path λ, which isn't calculated. Correlations that make electrons heavier are left out."], "values": {"plasma_frequency_eV": 4.47, "rms_fermi_velocity_1e5_m_per_s": 3.04, "resistivity_times_mean_free_path_1e-16_ohm_m2": 9.6, "lowest_plasma_frequency_eV": 3.36, "highest_plasma_frequency_eV": 4.94, "resistivity_times_mean_free_path_along_best_axis_1e-16_ohm_m2": 8.27, "resistivity_times_mean_free_path_along_worst_axis_1e-16_ohm_m2": 14.2}, "structure": {"cell": {"a": 3.871, "c": 11.738}, "sites": [["Pd", "1a", 0, 0, 0], ["Pd", "2e", 0, 0.5, 0.5], ["Pd", "2g", 0, 0, 0.3354], ["Pd", "4i", 0, 0.5, 0.1714], ["Pt", "1c", 0.5, 0.5, 0], ["Zn", "2h", 0.5, 0.5, 0.3355]], "relaxed_in": "r²SCAN", "starting_structure": "a calculated one from the Alexandria database"}, "ground_state": {"method": "r²SCAN", "program": "dft", "energy_above_hull_meV_per_atom": 23, "magnetic_order": "none"}, "notes_on_the_results": {"notes": ["The plasma frequency is 4.94 eV in the ab plane and 3.36 along c, with a root mean square of 4.47. On their own k-mesh, these sums have 1.22 states per eV and atom at the Fermi level.", "The resistivity times λ is 8.27 × 10⁻¹⁶ Ω m² in the ab plane and 14.2 along c, with a harmonic mean of 9.60."]}, "run_times": {"this_property": ["r²SCAN single point with band energies (12 atoms, 256 k-points, bands at 56 k-points): 33 s on 4 vCPUs (Intel Xeon).", "r²SCAN single point with band energies, 37 runs (12 atoms, 256 k-points): from 10 s (bands at 126 k-points) to 60 s (bands at 752 k-points) on 16 vCPUs, summing to 15 min.", "BoltzTraP2, band interpolation and Boltzmann transport, 5 runs (12 atoms): from 7 s (13 bands, 56 irreducible k-points) to 42 s (14 bands, 1,836 irreducible k-points) on 4 vCPUs (AMD EPYC), summing to 85 s.", "BoltzTraP2, band interpolation and Boltzmann transport, 2 runs (12 atoms, 14 bands): 2.1 min (5,000 irreducible k-points) and 18 min (13,536 irreducible k-points) on 32 vCPUs.", "Together these used 15 vCPU-hours."]}}